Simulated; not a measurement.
{"formula": "KHg2RhCl8", "space_group": "P-1", "property": "orbital make-up of the electronic states", "method": {"name": "r²SCAN+rVV10, with Löwdin's projections of the states", "program": "our DFT code", "known_error": "In our tests on 61 crystals, our DFT code and VASP agreed within 0.05 eV on a centre and 1 point on a share nine times in ten, but another choice of orbitals often changes a share by 10 to 60% of itself, and typically moves a centre by 0.1 eV, or by 0.3 for an early metal's d and 0.7 for a metal's p."}, "notes": ["Our DFT code projects the states on free atoms' orbitals, made orthogonal by Löwdin's method, and our own script averages over energy, so counts and shares are approximate.", "A shell's centre is the mean energy of the middle 80% of its filled states, over all its element's atoms, and its marks are the means around their 10% and 90% points. Its count includes its share of the bonds, so a formally empty shell has one too.", "Energies are from the valence-band top, and states are counted down to −12 eV, or −17 for K 3p, Hg 5d and Cl 3p. A shell may have gaps between its marks, so its centre is a mean and needn't be a level. Weight in a distant band can pull a mark far out, and the centre too.", "The shares of the highest filled and the lowest empty state are means over any states that are degenerate with them. Those within 0.3 eV can differ, since a flatter band nearby can outweigh that state.", "The rest of the states lies in shells that aren't named, such as most elements' outer s, or in no orbital, as between the atoms. Most metals' empty p shells aren't projected on, so their neighbours' counts and shares take in part of that weight.", "These states are calculated without spin–orbit coupling, which would split Hg 5d.", "The remaining notes are on the crystal's structure and ground state.", "In our tests on compounds of Rh, Ir, Pd, Pt or Au with oxygen or a halogen, the gap in r²SCAN+rVV10 was typically 30 to 50% narrower than HSE06's, which may itself be too wide."], "caution": "The crystal's structure or ground state is in some doubt; see the notes after the results.", "structure": {"cell": {"a": 6.266, "b": 6.497, "c": 8.07, "alpha": 68.85, "beta": 83.76, "gamma": 84.13}, "sites": [["K", "1a", 0, 0, 0], ["Hg", "2i", 0.5039, 0.4161, 0.265], ["Rh", "1g", 0, 0.5, 0.5], ["Cl", "2i", 0.0779, 0.499, 0.7784], ["Cl", "2i", 0.2187, 0.1745, 0.5349], ["Cl", "2i", 0.2939, 0.7093, 0.3698], ["Cl", "2i", 0.4805, 0.8009, 0.9254]], "relaxed_in": "r²SCAN+rVV10", "starting_structure": "a calculated one from the Alexandria database"}, "values": {"filled_shells": {"K 3p": {"electrons_per_atom": 6.0, "centre_eV": -12.32, "lower_mark_eV": -12.4, "upper_mark_eV": -12.3}, "Hg 5d": {"electrons_per_atom": 10.0, "centre_eV": -5.81, "lower_mark_eV": -6.3, "upper_mark_eV": -3.8}, "Rh 4d": {"electrons_per_atom": 7.6, "centre_eV": -2.16, "lower_mark_eV": -4.7, "upper_mark_eV": -0.2}, "Cl 3p": {"electrons_per_atom": 5.5, "centre_eV": -2.48, "lower_mark_eV": -5.0, "upper_mark_eV": -0.9}}, "shares_within_0.3_eV_of_the_valence_band_top_percent": {"Rh 4d": 53, "Cl 3p": 45, "Hg 5d": 1, "the rest": 1}, "shares_within_0.3_eV_of_the_conduction_band_bottom_percent": {"Rh 4d": 48, "Cl 3p": 43, "the rest": 9}, "shares_of_the_highest_filled_state_percent": {"Rh 4d": 51, "Cl 3p": 47, "Hg 5d": 1, "the rest": 1}, "shares_of_the_lowest_empty_state_percent": {"Rh 4d": 48, "Cl 3p": 41, "the rest": 11}}, "ground_state": {"method": "r²SCAN+rVV10", "program": "our DFT code", "energy_above_hull_meV_per_atom": 28, "magnetic_order": "none"}, "notes_on_the_results": {"notes": ["The highest energy at which K 3p holds most of the states is −12.26 eV, and the next band begins 5.70 eV above that.", "The remaining notes are on the crystal's structure and ground state.", "The crystal's relaxation moved far from the starting structure."]}, "run_times": {"this_property": ["Our DFT code, r²SCAN+rVV10 single point with density of states (12 atoms, 4×4×4 k-mesh, 648-point k-mesh for the density of states): 57 s on 16 vCPUs (Intel Xeon)."]}}